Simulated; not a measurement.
{"formula": "CrCoIr3", "space_group": "P-1", "property": "altermagnetism and spin splitting", "method": {"name": "r²SCAN", "program": "dft", "known_error": "Its classing of a given order agreed with a second analysis for all 137 antiferromagnets in our tests, so it is as sure as the calculated order and structure."}, "notes": ["In the calculated order, spins are parallel out to 2.55 Å, and opposed in half of the Co–Cr pairs at 2.67 Å and in all of the Cr–Cr pairs at 2.72 Å. The real crystal's pattern can be another.", "The values leave out spin–orbit coupling.", "The remaining notes are on the crystal's structure and ground state.", "r²SCAN puts the magnetic metals Cr, Fe and Co too low in energy beside many of their compounds, so one that has been made can seem unstable, most of all where that element is among its competing phases.", "r²SCAN can give a metal moments that are too large, or that the real one lacks, and can choose the wrong order."], "values": {"is_altermagnet": false, "largest_spin_moment_within_a_sphere_μB": 2.26}, "structure": {"cell": {"a": 4.62, "b": 5.05, "c": 6.303, "alpha": 103.49, "beta": 110.87, "gamma": 90.62}, "sites": [["Cr", "2i", 0.1884, 0.4508, 0.2053], ["Co", "2i", 0.3818, 0.8563, 0.5964], ["Ir", "2i", 0.0191, 0.957, 0.2034], ["Ir", "2i", 0.2215, 0.3538, 0.5997], ["Ir", "2i", 0.4162, 0.7462, 1.0013]], "relaxed_in": "r²SCAN", "starting_structure": "a calculated one from the Alexandria database"}, "ground_state": {"method": "r²SCAN", "program": "dft", "energy_above_hull_meV_per_atom": 122, "magnetic_order": "antiferromagnetic"}, "notes_on_the_results": {"notes": ["It isn't an altermagnet, since a translation takes one spin's atoms to the other's, which makes the two spins' bands the same at every k-point. None of the orders that were searched is one."]}}